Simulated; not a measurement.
{"formula": "Fe3ZnAl4", "space_group": "P4/mmm", "property": "orbital make-up of the electronic states", "method": {"name": "r²SCAN, with Löwdin's projections of the states", "program": "our DFT code", "known_error": "In our tests on 61 crystals, our DFT code and VASP agreed within 0.05 eV on a centre and 1 point on a share nine times in ten, but another choice of orbitals often changes a share by 10 to 60% of itself, and typically moves a centre by 0.1 eV, or by 0.3 for an early metal's d and 0.7 for a metal's p."}, "notes": ["Our DFT code projects the states on free atoms' orbitals, made orthogonal by Löwdin's method, and our own script averages over energy, so counts and shares are approximate.", "A shell's centre is the mean energy of the middle 80% of its filled states, over all its element's atoms, and its marks are the means around their 10% and 90% points. Its count includes its share of the bonds, so a formally empty shell has one too.", "In our tests against measurement (in arXiv:1505.05245 and arXiv:2007.11150), r²SCAN put the d states of Zn and Cd 1.6 to 3.2 eV too high.", "Energies are from the Fermi level, and states are counted down to −12 eV, or −17 for Zn 3d and Al 3p. A shell may have gaps between its marks, so its centre is a mean and needn't be a level. Weight in a distant band can pull a mark far out, and the centre too.", "Densities of states are of both spins, and are converged to about 5%, except beside narrow peaks and in dips. Those at the Fermi level are averaged over about 0.1 eV, so beside a steep edge they take in its tail.", "The rest of the states lies in shells that aren't named, such as most elements' outer s, or in no orbital, as between the atoms. Most metals' empty p shells aren't projected on, so their neighbours' counts and shares take in part of that weight.", "The remaining notes are on the crystal's structure and ground state.", "r²SCAN puts the magnetic metals Cr, Fe and Co too low in energy beside many of their compounds, so one that has been made can seem unstable, most of all where that element is among its competing phases.", "r²SCAN can give a metal moments that are too large, or that the real one lacks, and can choose the wrong order."], "caution": "The crystal's structure or ground state is in some doubt; see the notes after the results.", "structure": {"cell": {"a": 3.748, "c": 7.483}, "sites": [["Fe", "1a", 0, 0, 0], ["Fe", "1b", 0, 0, 0.5], ["Fe", "1c", 0.5, 0.5, 0], ["Zn", "1d", 0.5, 0.5, 0.5], ["Al", "4i", 0, 0.5, 0.2432]], "relaxed_in": "r²SCAN", "starting_structure": "a calculated one from the Alexandria database"}, "values": {"filled_shells": {"Fe 3d": {"electrons_per_atom": 6.9, "centre_eV": -2.84, "lower_mark_eV": -4.7, "upper_mark_eV": -1.0}, "Zn 3d": {"electrons_per_atom": 9.9, "centre_eV": -8.29, "lower_mark_eV": -8.6, "upper_mark_eV": -7.8}, "Al 3p": {"electrons_per_atom": 2.6, "centre_eV": -4.5, "lower_mark_eV": -8.7, "upper_mark_eV": -1.3}}, "states_at_the_fermi_level_per_eV_per_atom": 0.45, "mean_states_per_eV_per_atom_in_ranges_from_the_fermi_level": {"−1.5 to 0 eV": 0.46, "−0.3 to 0 eV": 0.33, "0 to 0.3 eV": 0.5, "0 to 1.5 eV": 0.66}, "shares_at_the_fermi_level_percent": {"Fe 3d": 68, "Al 3p": 17, "the rest": 15}, "states_at_the_fermi_level_per_eV_per_atom_of_its_element": {"Fe 3d": 0.81, "Zn 3d": 0.015, "Al 3p": 0.15}}, "ground_state": {"method": "r²SCAN", "program": "our DFT code", "energy_above_hull_meV_per_atom": 56, "magnetic_order": "ferrimagnetic"}, "notes_on_the_results": {"notes": ["Within 1.5 eV of the Fermi level the density of states, per eV and atom and averaged over about 0.1 eV, is highest (0.98) at +0.90 eV. Within 1.5 eV of the Fermi level it is lowest (0.23) at −0.30 eV.", "The remaining notes are on the crystal's structure and ground state.", "The crystal's relaxation moved far from the starting structure.", "Against the structure on which the magnetic orders were first compared, the lowest one's relaxation strains the crystal by up to 2.2%."]}, "run_times": {"this_property": ["Our DFT code, r²SCAN single point with density of states (8 atoms, 500 k-points, 2,916-point k-mesh for the density of states, spin-polarised): 28 s on 16 vCPUs (AMD EPYC)."]}}